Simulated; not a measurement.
{"series": "Loss of Cl from HfClₙ(OMe)₄₋ₙ as a radical, in the gas", "what_changes": "the number of Cl ligands, n", "about": "These values are gathered from the members' own records, and the series may have further members that aren't given here. A pair of members is compared in the methods that have both. The methods disagree on it if two put it in opposite orders, each by more than any stated margin, and it's otherwise too close to tell if one is within that margin. Signs are counted likewise. A percentage is null where the mean size is within the margin. Agreement between methods doesn't show that they're right.", "quantities": [{"quantity": "the reaction's enthalpy at 298 K, in kJ/mol", "methods_and_checks": ["Single points, in Gaussian bases, on PBE0-D3(BJ) structures, with shared vibrational and spin–orbit terms. CCSD(T) is in a triple-zeta basis, with MP2's correction to quadruple zeta. A member may never have been made. The check that follows covers only the members that are marked as within it. On 30 measured transition metals' bond enthalpies (nearly all to F, Cl or methyl, and none of them to Zr or Hf), ωB97M-V is off by a mean of 18 kJ/mol (4.8%), and passes the marks that were set beforehand."], "members": [{"member": "HfCl(OMe)3", "ωB97M-V": 523.2, "PBE0-D3(BJ)": 512.4, "r²SCAN-D4": 516.1, "ωB97M(2)": 517.6, "CCSD(T)": 517.2}, {"member": "HfCl3(OMe)", "ωB97M-V": 511.3, "PBE0-D3(BJ)": 505.2, "r²SCAN-D4": 510.1, "ωB97M(2)": 508.8, "CCSD(T)": 508.0}, {"member": "HfCl4", "ωB97M-V": 503.4, "PBE0-D3(BJ)": 499.5, "r²SCAN-D4": 505.4, "ωB97M(2)": 502.4, "CCSD(T)": 501.2}], "agreement": {"margin": 4.0, "all methods": {"on_each_member's_sign": {"agree": 3, "disagree": 0}, "on_each_pair's_order": {"agree": 3, "disagree": 0}}, "PBE0-D3(BJ) against ωB97M-V": {"on_each_member's_sign": {"agree": 3, "disagree": 0}, "on_each_pair's_order": {"agree": 3, "disagree": 0}, "mean_difference": -6.93, "mean_absolute_difference_as_percent_of_the_mean_size": 1.4, "mean_absolute_difference_in_changes_between_members_as_percent_of_their_mean_size": 34.8}, "r²SCAN-D4 against ωB97M-V": {"on_each_member's_sign": {"agree": 3, "disagree": 0}, "on_each_pair's_order": {"agree": 3, "disagree": 0}, "mean_difference": -2.1, "mean_absolute_difference_as_percent_of_the_mean_size": 0.7, "mean_absolute_difference_in_changes_between_members_as_percent_of_their_mean_size": 46.0}, "ωB97M(2) against ωB97M-V": {"on_each_member's_sign": {"agree": 3, "disagree": 0}, "on_each_pair's_order": {"agree": 3, "disagree": 0}, "mean_difference": -3.03, "mean_absolute_difference_as_percent_of_the_mean_size": 0.6, "mean_absolute_difference_in_changes_between_members_as_percent_of_their_mean_size": 23.2}, "CCSD(T) against ωB97M-V": {"on_each_member's_sign": {"agree": 3, "disagree": 0}, "on_each_pair's_order": {"agree": 3, "disagree": 0}, "mean_difference": -3.83, "mean_absolute_difference_as_percent_of_the_mean_size": 0.7, "mean_absolute_difference_in_changes_between_members_as_percent_of_their_mean_size": 19.2}}}, {"quantity": "the length of the bond that breaks, in Å", "methods_and_checks": ["Relaxed in PBE0-D3(BJ), in the DFT code. On 33 measured gas-phase bond lengths, PBE0-D3(BJ) is off by a mean of 0.009 Å (0.5%), and passes the marks that were set beforehand."], "members": [{"member": "HfCl(OMe)3", "PBE0-D3(BJ)": 2.37}, {"member": "HfCl3(OMe)", "PBE0-D3(BJ)": 2.326}, {"member": "HfCl4", "PBE0-D3(BJ)": 2.302}]}]}